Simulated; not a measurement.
{"material": "amorphous SiO₂/largely crystalline HfO₂ with an oxide layer of 75% Mg and 25% Ta", "family": "dipole layers between amorphous silica and largely crystalline hafnia", "design": {"dopant": "Mg", "codopant": "Ta", "share": 25}, "added_cations_1e14_per_cm2": {"Mg": 5.44, "Ta": 1.81}, "method": "Learned potentials made this structure. NEP89 quenched the two films, and PET-MAD relaxed them, and then, with every mass set to 25 u, melted the middle of the stack at 5000 K, held it at 3200 K for 4.5 ps, cooled it to 1400 K in 9 ps and then to 100 K, and relaxed it. r²SCAN at 500 eV (PAW, Γ point, dipole correction) then relaxed it for up to 12 steps, towards 0.12 eV/Å. Atoms tagged 0 stayed where the potentials put them, and those tagged 2 moved as one body. The undoped stacks' and crystalline oxides' values were calculated beforehand in the DFT code, with the same PAW files. A threshold shift is the vacuum step of a blank, which is the same stack with a layer of HfO₂, less this stack's.", "check_against_measurements": "This method missed its check: for six elements, differences between mean shifts were 0.32 V off, where 0.25 was allowed and predicting no change gives 0.44. That supports a large change's direction, and not its size. The other quantities are unchecked.", "limits": "There is no silicon channel, gate metal or fixed charge, and the layer was put at the interface by hand. The potentials have no explicit long-range electrostatics. PET-MAD's energies favour large dipoles more than r²SCAN's do, so it probably exaggerates differences between layers. The slab's free faces can set its gap. The melt's height is fixed by an assumed volume for each oxide, which the added thickness mostly repeats.", "note": "This is one small glass. Its step scatters from glass to glass by 0.6 to 1.2 V, depending on the layer, so only the mean of many is a prediction. A state's shares are as the DFT code divides it among the atoms, and another division would give other shares.", "zero_of_the_shifts": "The blank only adds HfO₂ to HfO₂, which should shift nothing, yet its vacuum step lies 0.26 ± 0.05 V from that of the stack with no layer, for an unknown cause. So the zero of these shifts is unsure by about that much, and those from the blank were mostly more negative than the measured ones.", "threshold_shift_of_all_cells_V": {"mean": -0.267, "standard_error": 0.081, "cells": 128, "mean_from_the_stack_with_no_layer": -0.003}, "r2SCAN": {"vacuum_step_hafnia_less_silica_eV": -0.779, "slab_gap_eV": 3.966, "highest_filled_state_shares": {"Si": 0.0, "O": 0.96, "Hf": 0.04, "Ta": 0.0, "Mg": 0.0}, "lowest_empty_state_shares": {"Si": 0.01, "O": 0.38, "Hf": 0.13, "Ta": 0.47, "Mg": 0.01}, "threshold_shift_V": -0.694, "largest_force_left_eV_per_angstrom": 0.11, "dopants": {"Mg": {"effective_coordination_number": 3.92, "oxygen_bond_angstrom": 1.983, "share_of_its_oxygens_on_Si": 0.38, "share_of_its_oxygens_on_Hf": 0.76}, "Ta": {"effective_coordination_number": 4.97, "oxygen_bond_angstrom": 1.94, "share_of_its_oxygens_on_Si": 0.2, "share_of_its_oxygens_on_Hf": 0.7}}, "Si_O_Si_bridges": 42, "oxygens_on_one_Si": 12, "O_O_bonds": 0}, "structure_from_the_learned_potentials": {"cell_angstrom": [10.5, 10.5, 29.0], "elements": "Si Si O O O O O Si O O Si O O O Si O O O Si O O Si Si O O O O Si O O O O Si O Si O Si O Si O O O O O Si O Si Si Si O O Si Si O O O O O O Si O O O O O Si O Si Si O Si O O O O Hf O Hf Hf Hf O O O O O O Hf Hf Hf O O O Hf Hf Hf O O O O O Hf O O O O Hf Hf O O Hf O Hf O O O Hf Hf O O O Hf Hf O O Hf O Hf Hf O Hf O Hf O O O O O O O O O O O O Ta Mg O O O O O O Ta O Mg O O Mg O Mg O Mg Mg", "tags": "0001110101000000110010010001101100011110110111111000000001011011000101102221221221121121121221121121222211112222121212121211112221221111111122221111111111111111111", "positions_angstrom": [[7.484, 8.54, 6.392], [7.099, 0.85, 6.381], [1.597, 6.34, 6.05], [5.527, 9.005, 11.611], [3.307, 2.47, 13.435], [8.215, 9.458, 11.598], [4.735, 9.194, 9.059], [4.032, 8.312, 11.54], [6.748, 2.186, 5.514], [0.142, 0.356, 11.067], [2.865, 2.581, 6.517], [6.34, 3.605, 7.625], [8.898, 7.745, 6.439], [1.711, 3.65, 6.08], [1.023, 4.974, 6.691], [5.766, 0.5, 7.28], [9.678, 4.024, 13.819], [8.134, 3.406, 11.664], [5.43, 6.338, 6.156], [4.28, 2.982, 5.877], [6.486, 0.968, 12.126], [6.027, 9.98, 8.531], [9.657, 0.68, 8.211], [0.051, 2.774, 11.706], [5.428, 6.012, 7.771], [2.886, 7.628, 8.007], [1.308, 4.886, 8.293], [4.102, 3.85, 13.193], [1.603, 6.065, 10.545], [9.919, 5.189, 6.5], [6.731, 0.153, 9.807], [6.837, 6.342, 15.549], [6.574, 5.019, 8.408], [10.076, 2.051, 9.005], [5.82, 3.424, 6.084], [2.011, 2.179, 10.325], [6.707, 10.098, 11.338], [2.69, 0.234, 14.347], [3.104, 5.53, 10.906], [6.456, 7.503, 5.726], [4.673, 2.041, 10.125], [9.633, 5.141, 10.176], [7.07, 8.876, 7.94], [5.589, 3.439, 12.636], [8.233, 4.916, 10.98], [6.857, 4.713, 10.007], [9.356, 2.878, 12.758], [3.637, 1.486, 14.683], [9.696, 9.575, 10.711], [3.097, 2.569, 8.116], [2.08, 8.963, 5.921], [1.762, 10.338, 6.751], [2.645, 7.499, 6.402], [8.332, 1.097, 7.401], [2.472, 10.2, 8.195], [7.482, 9.965, 5.58], [10.321, 6.966, 8.45], [2.863, 8.88, 10.531], [4.007, 6.961, 5.713], [0.476, 5.792, 9.416], [3.446, 8.411, 13.054], [2.395, 1.121, 5.996], [9.355, 9.904, 9.161], [3.59, 4.405, 9.87], [0.201, 0.15, 7.08], [9.241, 6.435, 7.329], [7.943, 5.784, 8.02], [0.464, 1.837, 10.462], [3.154, 8.936, 8.929], [10.327, 8.197, 11.127], [3.375, 2.773, 9.66], [5.884, 4.93, 5.428], [5.57, 4.248, 21.556], [5.572, 7.749, 21.549], [8.098, 0.755, 21.75], [0.249, 7.779, 19.452], [8.095, 7.753, 21.747], [4.314, 0.748, 23.133], [2.733, 9.579, 18.152], [9.563, 4.251, 23.145], [2.844, 7.746, 21.74], [3.783, 7.988, 18.636], [1.088, 8.224, 17.56], [0.323, 0.762, 21.552], [3.846, 0.687, 18.508], [1.623, 2.213, 19.77], [4.315, 4.247, 23.138], [6.678, 2.09, 13.829], [2.548, 2.339, 17.906], [5.603, 2.501, 23.513], [8.648, 1.654, 13.51], [0.319, 4.249, 21.562], [9.564, 7.752, 23.134], [7.794, 6.275, 17.633], [9.477, 2.912, 16.909], [3.164, 2.494, 23.567], [1.613, 9.507, 19.879], [9.227, 5.175, 16.334], [0.355, 9.503, 23.496], [3.76, 3.871, 18.459], [1.732, 9.499, 22.029], [0.321, 7.748, 21.551], [2.848, 0.752, 21.742], [3.165, 9.497, 23.554], [9.334, 2.276, 18.734], [0.093, 0.955, 19.494], [5.67, 4.281, 19.4], [9.097, 8.227, 16.547], [8.414, 6.007, 23.566], [9.567, 0.753, 23.136], [5.574, 0.759, 21.554], [1.728, 2.499, 22.041], [9.247, 0.924, 16.336], [5.603, 9.5, 23.5], [1.577, 5.597, 16.913], [6.98, 6.001, 22.038], [8.283, 5.376, 14.436], [8.095, 4.252, 21.759], [3.3, 2.172, 16.085], [3.165, 6.002, 23.564], [5.602, 7.703, 19.51], [6.982, 9.503, 22.037], [6.405, 2.504, 19.862], [6.952, 6.052, 19.758], [0.208, 6.846, 16.076], [6.734, 4.522, 17.681], [4.312, 7.746, 23.128], [1.727, 5.996, 22.041], [8.416, 9.502, 23.565], [3.028, 5.904, 18.393], [0.354, 6.004, 23.512], [6.979, 2.503, 22.044], [1.193, 0.465, 17.67], [9.481, 6.602, 18.608], [6.413, 9.495, 19.924], [4.46, 5.908, 19.794], [1.592, 6.325, 19.786], [0.688, 9.29, 15.278], [9.699, 9.694, 18.774], [0.831, 3.018, 17.012], [8.416, 2.501, 23.572], [5.603, 6.0, 23.505], [0.355, 2.498, 23.515], [2.844, 4.248, 21.756], [2.489, 8.873, 14.643], [5.572, 0.747, 19.615], [4.26, 6.038, 16.74], [7.172, 3.637, 15.009], [6.511, 7.794, 17.722], [9.619, 6.87, 14.287], [1.832, 7.028, 14.775], [4.319, 4.584, 14.595], [10.073, 9.804, 16.821], [8.066, 5.947, 12.222], [2.873, 5.513, 15.43], [4.172, 6.759, 11.05], [3.107, 4.805, 12.353], [9.242, 7.536, 12.501], [3.661, 8.878, 16.09], [6.241, 2.622, 10.906], [5.24, 1.122, 14.736], [5.298, 7.59, 16.251], [5.681, 4.702, 15.984]]}, "structure_after_r2SCAN": {"cell_angstrom": [10.5, 10.5, 29.0], "elements": "Si Si O O O O O Si O O Si O O O Si O O O Si O O Si Si O O O O Si O O O O Si O Si O Si O Si O O O O O Si O Si Si Si O O Si Si O O O O O O Si O O O O O Si O Si Si O Si O O O O Hf O Hf Hf Hf O O O O O O Hf Hf Hf O O O Hf Hf Hf O O O O O Hf O O O O Hf Hf O O Hf O Hf O O O Hf Hf O O O Hf Hf O O Hf O Hf Hf O Hf O Hf O O O O O O O O O O O O Ta Mg O O O O O O Ta O Mg O O Mg O Mg O Mg Mg", "tags": "0001110101000000110010010001101100011110110111111000000001011011000101102221221221121121121221121121222211112222121212121211112221221111111122221111111111111111111", "positions_angstrom": [[7.484, 8.54, 6.392], [7.099, 0.85, 6.381], [1.597, 6.34, 6.05], [5.442, 9.072, 11.666], [3.214, 2.551, 13.494], [8.139, 9.538, 11.618], [4.735, 9.194, 9.059], [3.951, 8.358, 11.591], [6.748, 2.186, 5.514], [0.08, 0.432, 11.112], [2.865, 2.581, 6.517], [6.34, 3.605, 7.625], [8.898, 7.745, 6.439], [1.711, 3.65, 6.08], [1.023, 4.974, 6.691], [5.766, 0.5, 7.28], [9.507, 4.139, 13.833], [8.056, 3.46, 11.668], [5.43, 6.338, 6.156], [4.28, 2.982, 5.877], [6.4, 1.036, 12.179], [6.027, 9.98, 8.531], [9.657, 0.68, 8.211], [-0.033, 2.842, 11.738], [5.428, 6.012, 7.771], [2.886, 7.628, 8.007], [1.308, 4.886, 8.293], [4.002, 3.93, 13.263], [1.579, 6.096, 10.533], [9.919, 5.189, 6.5], [6.673, 0.177, 9.825], [6.605, 6.444, 15.535], [6.574, 5.019, 8.408], [10.076, 2.051, 9.005], [5.82, 3.424, 6.084], [1.942, 2.3, 10.336], [6.62, 10.17, 11.373], [2.59, 0.31, 14.34], [3.082, 5.574, 10.9], [6.456, 7.503, 5.726], [4.602, 2.088, 10.201], [9.605, 5.156, 10.182], [7.07, 8.876, 7.94], [5.522, 3.522, 12.766], [8.19, 4.962, 10.98], [6.817, 4.752, 10.008], [9.262, 2.957, 12.785], [3.516, 1.562, 14.744], [9.64, 9.647, 10.761], [3.097, 2.569, 8.116], [2.08, 8.963, 5.921], [1.762, 10.338, 6.751], [2.645, 7.499, 6.402], [8.332, 1.097, 7.401], [2.472, 10.2, 8.195], [7.482, 9.965, 5.58], [10.321, 6.966, 8.45], [2.829, 8.913, 10.524], [4.007, 6.961, 5.713], [0.459, 5.786, 9.415], [3.327, 8.441, 13.088], [2.395, 1.121, 5.996], [9.341, 9.93, 9.189], [3.58, 4.462, 9.85], [0.201, 0.15, 7.08], [9.241, 6.435, 7.329], [7.943, 5.784, 8.02], [0.41, 1.904, 10.496], [3.154, 8.936, 8.929], [10.278, 8.279, 11.205], [3.332, 2.826, 9.668], [5.884, 4.93, 5.428], [5.216, 4.499, 21.597], [5.219, 8.0, 21.59], [7.744, 1.006, 21.791], [-0.062, 7.997, 19.502], [7.741, 8.004, 21.788], [3.96, 1.0, 23.174], [2.427, 9.772, 18.194], [9.21, 4.502, 23.186], [2.49, 7.996, 21.781], [3.487, 8.2, 18.696], [0.798, 8.408, 17.613], [-0.031, 1.012, 21.593], [3.528, 0.873, 18.568], [1.308, 2.43, 19.765], [3.961, 4.498, 23.18], [6.597, 2.146, 13.923], [2.276, 2.524, 17.928], [5.25, 2.752, 23.554], [8.561, 1.735, 13.542], [-0.035, 4.5, 21.603], [9.21, 8.003, 23.175], [7.529, 6.465, 17.677], [9.219, 3.071, 16.871], [2.81, 2.746, 23.609], [1.281, 9.755, 19.911], [8.999, 5.337, 16.376], [0.001, 9.754, 23.537], [3.469, 4.067, 18.503], [1.378, 9.75, 22.07], [-0.032, 7.998, 21.592], [2.494, 1.003, 21.784], [2.811, 9.748, 23.595], [9.08, 2.469, 18.697], [-0.192, 1.146, 19.519], [5.373, 4.506, 19.444], [8.847, 8.383, 16.555], [8.06, 6.258, 23.608], [9.213, 1.004, 23.178], [5.22, 1.01, 21.595], [1.374, 2.75, 22.083], [8.964, 1.075, 16.321], [5.249, 9.751, 23.542], [1.321, 5.764, 16.977], [6.626, 6.252, 22.079], [8.096, 5.48, 14.485], [7.741, 4.503, 21.8], [3.123, 2.234, 16.14], [2.811, 6.253, 23.606], [5.325, 7.932, 19.535], [6.628, 9.754, 22.078], [6.097, 2.736, 19.916], [6.656, 6.29, 19.798], [-0.016, 7.011, 16.12], [6.48, 4.711, 17.741], [3.958, 7.997, 23.169], [1.373, 6.247, 22.082], [8.062, 9.753, 23.606], [2.751, 6.124, 18.46], [0.0, 6.254, 23.554], [6.626, 2.754, 22.085], [0.907, 0.642, 17.677], [9.194, 6.798, 18.666], [6.104, 9.728, 19.951], [4.176, 6.132, 19.845], [1.295, 6.568, 19.834], [0.489, 9.428, 15.307], [9.396, 9.899, 18.763], [0.584, 3.155, 16.932], [8.062, 2.752, 23.613], [5.249, 6.251, 23.546], [0.002, 2.75, 23.556], [2.49, 4.499, 21.797], [2.271, 8.969, 14.639], [5.256, 0.98, 19.651], [4.013, 6.179, 16.799], [7.071, 3.682, 15.145], [6.218, 7.96, 17.723], [9.394, 6.986, 14.332], [1.608, 7.126, 14.802], [4.13, 4.705, 14.654], [9.808, 9.973, 16.826], [7.982, 6.011, 12.195], [2.641, 5.608, 15.501], [4.132, 6.81, 11.082], [3.054, 4.837, 12.333], [9.131, 7.601, 12.52], [3.384, 8.97, 16.122], [6.142, 2.716, 11.005], [5.125, 1.214, 14.816], [5.043, 7.708, 16.23], [5.476, 4.821, 16.044]]}, "run_times": ["melt and quench of 2 cells with the learned potential PET-MAD, 64 runs (163 atoms): 2,509 to 5,820 s each on 4 vCPUs (AMD EPYC, Intel Xeon).", "r²SCAN relaxation, 128 runs (163 atoms): 96 to 949 s each on 16 vCPUs (AMD EPYC, Intel Xeon).", "HSE06 single point, 4 runs (163 atoms): 372 to 1,101 s each on 16 vCPUs (AMD EPYC, Intel Xeon)."]}